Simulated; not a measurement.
{"formula": "LaOs2", "space_group": "P6_3/mmc", "property": "orbital make-up of the electronic states", "method": {"name": "r²SCAN, with Löwdin's projections of the states", "program": "our DFT code", "known_error": "In our tests on 61 crystals, our DFT code and VASP agreed within 0.05 eV on a centre and 1 point on a share nine times in ten, but another choice of orbitals often changes a share by 10 to 60% of itself, and typically moves a centre by 0.1 eV, or by 0.3 for an early metal's d and 0.7 for a metal's p."}, "notes": ["Our DFT code projects the states on free atoms' orbitals, made orthogonal by Löwdin's method, and our own script averages over energy, so counts and shares are approximate.", "A shell's centre is the mean energy of the middle 80% of its filled states, over all its element's atoms, and its marks are the means around their 10% and 90% points. Its count includes its share of the bonds, so a formally empty shell has one too.", "Energies are from the Fermi level, and states are counted down to −12 eV, or −17 for La 5d. A shell may have gaps between its marks, so its centre is a mean and needn't be a level. Weight in a distant band can pull a mark far out, and the centre too.", "Densities of states are of both spins, and are converged to about 5%, except beside narrow peaks and in dips. Those at the Fermi level are averaged over about 0.1 eV, so beside a steep edge they take in its tail.", "The rest of the states lies in shells that aren't named, such as most elements' outer s, or in no orbital, as between the atoms. Most metals' empty p shells aren't projected on, so their neighbours' counts and shares take in part of that weight.", "The d shell of La is wide enough to take in part of the neighbours' states, so its weight in the filled states and at the Fermi level can be too high.", "The f shell of La is empty in the free atom, so its count is mixed in from other states, and its weight in the filled states and at the Fermi level depends much on the projection.", "These states are calculated without spin–orbit coupling, which would split Os 5d."], "values": {"filled_shells": {"La 5d": {"electrons_per_atom": 2.4, "centre_eV": -2.82, "lower_mark_eV": -6.1, "upper_mark_eV": -0.7}, "La 4f": {"electrons_per_atom": 0.3, "centre_eV": -1.75, "lower_mark_eV": -4.1, "upper_mark_eV": -0.3}, "Os 5d": {"electrons_per_atom": 6.9, "centre_eV": -2.63, "lower_mark_eV": -4.8, "upper_mark_eV": -0.6}}, "states_at_the_fermi_level_per_eV_per_atom": 0.95, "mean_states_per_eV_per_atom_in_ranges_from_the_fermi_level": {"−1.5 to 0 eV": 1.07, "−0.3 to 0 eV": 0.89, "0 to 0.3 eV": 0.81, "0 to 1.5 eV": 0.86}, "shares_at_the_fermi_level_percent": {"Os 5d": 78, "La 5d": 11, "La 4f": 3, "the rest": 8}, "states_at_the_fermi_level_per_eV_per_atom_of_its_element": {"La 5d": 0.31, "La 4f": 0.098, "Os 5d": 1.11}}, "structure": {"cell": {"a": 5.337, "c": 9.326}, "sites": [["La", "4f", "1/3", "2/3", 0.065], ["Os", "2a", 0, 0, 0], ["Os", "6h", 0.8309, 0.6618, 0.25]], "relaxed_in": "r²SCAN", "starting_structure": "a calculated one from the Materials Project"}, "ground_state": {"method": "r²SCAN", "program": "our DFT code", "energy_above_hull_meV_per_atom": 55, "magnetic_order": "none"}, "notes_on_the_results": {"notes": ["Within 1.5 eV of the Fermi level the density of states, per eV and atom and averaged over about 0.1 eV, is highest (1.30) at +1.20 eV. Within 1.5 eV of the Fermi level it is lowest (0.34) at +0.90 eV."]}, "run_times": {"this_property": ["Our DFT code, r²SCAN single point with density of states (12 atoms, 256 k-points, 1,372-point k-mesh for the density of states): 34 s on 16 vCPUs (AMD EPYC)."]}}